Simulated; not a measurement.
{"series": "β-Hydride elimination from OiPr in M(MeCp)(OiPr)3, in the gas", "what_changes": "the central atom, M", "about": "These values are gathered from the members' own records, and the series may have further members that aren't given here. A pair of members is compared in the methods that have both. The methods disagree on it if two put it in opposite orders, each by more than any stated margin, and it's otherwise too close to tell if one is within that margin. Signs are counted likewise. A percentage is null where the mean size is within the margin. Agreement between methods doesn't show that they're right.", "quantities": [{"quantity": "the reaction's enthalpy at 298 K, in kJ/mol", "methods_and_checks": ["Single points, in Gaussian bases, on PBE0-D3(BJ) structures, with shared vibrational and spin–orbit terms. CCSD(T) is in a triple-zeta basis, with MP2's correction to quadruple zeta. A member may never have been made. The check that follows covers only the members that are marked as within it. On 16 measured enthalpies of reductive elimination (of H2, CH4, SiH4 or a halogen, mostly from groups 13 and 14), ωB97M-V is off by a mean of 11 kJ/mol (3.7%), and passes the marks that were set beforehand."], "members": [{"member": "Ti(MeCp)(OiPr)3", "ωB97M-V": 176.4, "PBE0-D3(BJ)": 183.4, "r²SCAN-D4": 190.0, "ωB97M(2)": 184.7}, {"member": "Zr(MeCp)(OiPr)3", "ωB97M-V": 203.4, "PBE0-D3(BJ)": 206.5, "r²SCAN-D4": 206.1, "ωB97M(2)": 207.0}, {"member": "Hf(MeCp)(OiPr)3", "ωB97M-V": 199.6, "PBE0-D3(BJ)": 201.7, "r²SCAN-D4": 202.5, "ωB97M(2)": 202.8}], "agreement": {"margin": 4.0, "all methods": {"on_each_member's_sign": {"agree": 3, "disagree": 0}, "on_each_pair's_order": {"agree": 2, "disagree": 0, "too_close_to_tell": 1}}, "PBE0-D3(BJ) against ωB97M-V": {"on_each_member's_sign": {"agree": 3, "disagree": 0}, "on_each_pair's_order": {"agree": 2, "disagree": 0, "too_close_to_tell": 1}, "mean_difference": 4.07, "mean_absolute_difference_as_percent_of_the_mean_size": 2.1, "mean_absolute_difference_in_changes_between_members_as_percent_of_their_mean_size": 18.1}, "r²SCAN-D4 against ωB97M-V": {"on_each_member's_sign": {"agree": 3, "disagree": 0}, "on_each_pair's_order": {"agree": 2, "disagree": 0, "too_close_to_tell": 1}, "mean_difference": 6.4, "mean_absolute_difference_as_percent_of_the_mean_size": 3.3, "mean_absolute_difference_in_changes_between_members_as_percent_of_their_mean_size": 40.4}, "ωB97M(2) against ωB97M-V": {"on_each_member's_sign": {"agree": 3, "disagree": 0}, "on_each_pair's_order": {"agree": 2, "disagree": 0, "too_close_to_tell": 1}, "mean_difference": 5.03, "mean_absolute_difference_as_percent_of_the_mean_size": 2.6, "mean_absolute_difference_in_changes_between_members_as_percent_of_their_mean_size": 18.9}}}, {"quantity": "the saddle point's enthalpy over the separate reactants at 298 K, in kJ/mol", "methods_and_checks": ["Single points, in Gaussian bases, on PBE0-D3(BJ) structures, with shared vibrational and spin–orbit terms. CCSD(T) is in a triple-zeta basis, with MP2's correction to quadruple zeta. A member may never have been made. The check that follows covers only the members that are marked as within it. A check on 9 measured activation energies (of β-hydride elimination from alkyls of B, Al and Ga, and of the decay of SiH4, Si2H6 and GeH4) missed its marks, as only 5 gave a saddle in PBE0. With ωB97M-V added for such saddles, 9 of the same cases give one, and ωB97M-V is off by a mean of 10 kJ/mol (6.3%), and most on Si2H6, whose saddle lies under its products. Its changes between like molecules are 83% off, and too few are clear for a verdict."], "members": [{"member": "Ti(MeCp)(OiPr)3", "ωB97M-V": 201.3, "PBE0-D3(BJ)": 206.2, "r²SCAN-D4": 203.3, "ωB97M(2)": 207.3}, {"member": "Zr(MeCp)(OiPr)3", "note": "PBE0-D3(BJ) gave no saddle here that could be followed down to both sides, so for this barrier the structures and vibrations of the saddle and the reactants are ωB97M-V's. In enthalpy the saddle lies below the separate products, so parting those takes more than this barrier.", "ωB97M-V": 183.1, "PBE0-D3(BJ)": 189.9, "r²SCAN-D4": 181.2, "ωB97M(2)": 189.5}, {"member": "Hf(MeCp)(OiPr)3", "note": "In enthalpy the saddle lies below the separate products, so parting those takes more than this barrier.", "ωB97M-V": 187.0, "PBE0-D3(BJ)": 195.6, "r²SCAN-D4": 189.3, "ωB97M(2)": 191.1}], "agreement": {"margin": 4.0, "all methods": {"on_each_member's_sign": {"agree": 3, "disagree": 0}, "on_each_pair's_order": {"agree": 2, "disagree": 0, "too_close_to_tell": 1}}, "PBE0-D3(BJ) against ωB97M-V": {"on_each_member's_sign": {"agree": 3, "disagree": 0}, "on_each_pair's_order": {"agree": 2, "disagree": 0, "too_close_to_tell": 1}, "mean_difference": 6.77, "mean_absolute_difference_as_percent_of_the_mean_size": 3.6, "mean_absolute_difference_in_changes_between_members_as_percent_of_their_mean_size": 20.3}, "r²SCAN-D4 against ωB97M-V": {"on_each_member's_sign": {"agree": 3, "disagree": 0}, "on_each_pair's_order": {"agree": 2, "disagree": 0, "too_close_to_tell": 1}, "mean_difference": 0.8, "mean_absolute_difference_as_percent_of_the_mean_size": 1.1, "mean_absolute_difference_in_changes_between_members_as_percent_of_their_mean_size": 23.1}, "ωB97M(2) against ωB97M-V": {"on_each_member's_sign": {"agree": 3, "disagree": 0}, "on_each_pair's_order": {"agree": 2, "disagree": 0, "too_close_to_tell": 1}, "mean_difference": 5.5, "mean_absolute_difference_as_percent_of_the_mean_size": 2.9, "mean_absolute_difference_in_changes_between_members_as_percent_of_their_mean_size": 12.6}}}]}